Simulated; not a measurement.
{"material": "amorphous Si₅₇Ge₂₀Y₁₃B₁₀ oxide", "family": "silicate glasses and oxynitrides", "design": {"base": "Si", "second": "Ge", "second_percent": 20, "third": "B", "third_percent": 10, "fourth": "Y", "fourth_percent": 13, "nitrogen": 0}, "nominal_atomic_percent": {"B": 3.47, "Ge": 6.93, "O": 65.34, "Si": 19.76, "Y": 4.51}, "method": "One cell of this glass, which learned potentials quenched from the melt and DFT then relaxed. One cell's values scatter about the glass's. Springs kept the hot anions from pairing. So fast a quench leaves more disorder than a real glass has, and the composition may really crystallise or unmix. VASP then calculated the cells in r²SCAN+rVV10 at one k-point, without spin. A cell counts as relaxed if no force is over 0.15 eV/Å. A learned potential proposes how the ions follow a strain or a field, and directions in which it slides are pinned. That can leave one cell's modulus a fifth too high. The moduli are Voigt's averages, an upper bound. Neighbours are counted within 1.32 times the cation's usual distance to its three nearest anions, and their means are over the cations. The mean bond length averages each kind of bond's median. The formation energy is from the elements' crystals and molecules, whose runs had their own cutoff and k-meshes, with no correction. The electrons' responses are plain r²SCAN's. The spectrum is of independent electrons on a finer mesh, with the empty bands raised by HSE06's shift. Tauc's line is fitted where α is 30,000 to 200,000 per cm, and no gap is given where it ends well below the cells' lowest transitions. The index is at 633 nm, from ε∞ in a finite field, with that spectrum's dispersion.", "check_against_measurements": {"summary": "Against measurements on dense films and bulk glasses of oxides and oxynitrides, this method's mean error, and its root-mean-square error in a change, were: density 1% low and 5% (45 cases); Young's modulus 18% low and 21% (29 cases); index 1% high and 3% (34 cases); dielectric constant κ 3% low and 37% (76 cases); Tauc gap 13% low and 23% (31 cases, and 1 with no value). Over amorphous materials of all sorts, they were 1% high and 2% for 50 bond lengths, and 1% high and 13% for 53 coordination numbers. No formation energy or thermal conductivity was compared.", "properties": {"density": {"bar": "met", "least_change_taken_as_resolved": "12%"}, "Young's modulus": {"bar": "missed, with an error in a change of 21% (23% among films), against a bar of 11% and 64% for predicting no change", "least_change_taken_as_resolved": "26%"}, "refractive index": {"bar": "missed, with an error in a change of 4.1% among films, against a bar of 3.5% and 19% for predicting no change", "least_change_taken_as_resolved": "7%"}, "dielectric constant κ": {"bar": "missed, with an error in a change of 37% (45% among films), against a bar of 15% and 90% for predicting no change", "least_change_taken_as_resolved": "57%"}, "Tauc gap": {"bar": "missed, with an error in a change of 23%, against a bar of 9% and 39% for predicting no change", "least_change_taken_as_resolved": "26%"}, "mean bond length": {"bar": "missed, with an error in a change of 2.7% among films, against a bar of 2% and 22% for predicting no change", "least_change_taken_as_resolved": "4%"}, "mean coordination number": {"bar": "missed, with an error in a change of 13% (15% among films), against a bar of 10% and 69% for predicting no change", "least_change_taken_as_resolved": "17%"}}}, "atoms_in_the_cell": {"B": 4, "Ge": 7, "O": 66, "Si": 20, "Y": 4}, "density_g_per_cm3": 2.812, "youngs_modulus_gpa": 54.662, "mean_coordination": 4.143, "mean_bond_length_angstrom": 1.741, "formation_energy_ev_per_atom": -2.747, "static_dielectric_constant": 5.093, "refractive_index": 1.548, "tauc_gap_ev": 6.147, "bulk_modulus_gpa": 31.768, "shear_modulus_gpa": 22.527, "electronic_dielectric_constant": 2.361, "hse06_gap_between_levels_at_gamma_ev": 4.606, "failures": [], "structure_from_the_learned_potential": {"cubic_cell_side_angstrom": 11.435, "positions_angstrom": {"B": [[5.222, 9.704, 8.157], [3.739, 2.821, 6.81], [4.217, 9.514, 5.331], [8.507, 11.045, 10.609]], "Ge": [[5.873, 4.591, 6.404], [9.906, 4.852, 4.831], [4.479, 7.445, 3.591], [0.349, 2.358, 4.58], [2.817, 3.137, 2.823], [7.216, 4.845, 0.8], [8.953, 8.842, 9.263]], "O": [[9.222, 2.867, 8.237], [7.547, 11.272, 0.218], [5.71, 10.903, 7.781], [8.636, 4.127, 0.055], [8.912, 0.96, 9.943], [3.608, 5.051, 9.872], [4.511, 3.175, 3.209], [4.349, 7.015, 11.363], [4.113, 11.026, 2.128], [1.915, 2.045, 3.881], [7.089, 4.234, 7.598], [4.476, 1.097, 9.547], [8.71, 7.685, 10.543], [11.36, 0.898, 8.457], [2.775, 7.354, 3.171], [11.367, 1.514, 6.068], [3.376, 10.004, 6.282], [9.739, 10.534, 11.12], [11.046, 4.567, 1.055], [1.412, 5.005, 8.589], [0.366, 6.379, 2.876], [4.881, 10.374, 4.53], [5.246, 8.62, 2.586], [2.436, 2.84, 1.176], [11.119, 10.294, 6.641], [8.678, 7.874, 7.766], [2.072, 0.178, 10.708], [4.663, 1.808, 7.016], [2.166, 2.446, 9.524], [9.557, 6.455, 5.466], [7.35, 6.555, 1.04], [9.598, 5.381, 7.792], [2.049, 7.067, 10.022], [0.288, 0.254, 1.553], [1.6, 9.102, 7.994], [8.921, 3.781, 5.781], [6.801, 4.048, 2.277], [9.957, 2.008, 0.974], [5.774, 8.558, 7.695], [7.94, 10.212, 9.497], [3.56, 6.79, 7.837], [2.303, 4.739, 3.288], [10.652, 9.28, 9.024], [4.01, 9.599, 8.825], [2.423, 2.675, 6.679], [5.825, 4.681, 11.197], [5.752, 6.416, 9.18], [4.316, 8.139, 5.192], [8.195, 8.99, 1.491], [5.824, 6.324, 6.489], [9.884, 6.969, 1.296], [4.247, 4.117, 6.76], [6.371, 4.072, 4.83], [2.334, 8.727, 0.662], [5.109, 5.844, 3.346], [2.5, 0.182, 8.132], [6.721, 10.796, 2.67], [6.891, 1.618, 8.394], [9.096, 0.498, 7.234], [9.193, 11.317, 2.403], [0.057, 4.053, 5.071], [11.11, 3.127, 10.451], [10.565, 1.831, 3.478], [2.158, 6.042, 0.952], [11.175, 7.565, 7.095], [9.558, 5.01, 3.136]], "Si": [[10.381, 0.916, 2.153], [4.967, 5.812, 10.449], [8.67, 4.102, 7.364], [8.476, 1.398, 8.461], [1.934, 6.128, 2.599], [7.943, 10.602, 1.627], [2.84, 10.083, 7.792], [2.742, 7.358, 0.034], [5.242, 10.249, 2.936], [10.714, 0.37, 7.074], [5.191, 7.053, 7.781], [8.523, 7.643, 0.71], [5.657, 4.309, 3.4], [10.095, 3.453, 0.241], [10.545, 5.768, 2.085], [2.844, 0.969, 9.526], [0.043, 9.054, 7.659], [5.414, 1.005, 8.203], [9.715, 6.853, 7.054], [2.602, 6.017, 8.892]], "Y": [[2.274, 10.758, 1.222], [11.102, 0.594, 10.638], [0.749, 2.992, 7.889], [1.72, 4.029, 11.013]]}}, "structure_relaxed_by_dft": {"cubic_cell_side_angstrom": 11.424, "positions_angstrom": {"B": [[5.229, 9.708, 8.171], [3.703, 2.836, 6.8], [4.219, 9.477, 5.345], [8.489, 11.036, 10.6]], "Ge": [[5.865, 4.583, 6.397], [9.895, 4.843, 4.822], [4.491, 7.426, 3.585], [0.37, 2.366, 4.586], [2.827, 3.118, 2.805], [7.212, 4.834, 0.788], [8.923, 8.828, 9.24]], "O": [[9.233, 2.855, 8.218], [7.525, 11.257, 0.221], [5.691, 10.913, 7.78], [8.635, 4.14, 0.022], [8.901, 0.958, 9.935], [3.607, 5.046, 9.84], [4.521, 3.163, 3.186], [4.343, 7.002, 11.351], [4.087, 11.03, 2.165], [1.925, 2.022, 3.87], [7.083, 4.225, 7.598], [4.471, 1.119, 9.553], [8.692, 7.676, 10.527], [11.353, 0.889, 8.451], [2.787, 7.334, 3.166], [11.351, 1.507, 6.059], [3.381, 9.953, 6.308], [9.72, 10.519, 11.115], [11.043, 4.556, 1.047], [1.406, 5.005, 8.559], [0.366, 6.374, 2.872], [4.883, 10.348, 4.551], [5.236, 8.622, 2.581], [2.437, 2.835, 1.152], [11.127, 10.275, 6.628], [8.659, 7.856, 7.746], [2.073, 0.177, 10.705], [4.635, 1.829, 7.027], [2.146, 2.453, 9.511], [9.552, 6.45, 5.454], [7.338, 6.546, 1.035], [9.606, 5.365, 7.776], [2.042, 7.054, 10.01], [0.282, 0.266, 1.553], [1.595, 9.104, 8.04], [8.904, 3.771, 5.769], [6.825, 4.037, 2.272], [9.942, 2.018, 0.965], [5.778, 8.564, 7.692], [7.912, 10.202, 9.483], [3.568, 6.802, 7.829], [2.291, 4.715, 3.281], [10.621, 9.285, 9.014], [4.021, 9.593, 8.852], [2.383, 2.69, 6.67], [5.813, 4.669, 11.181], [5.762, 6.411, 9.167], [4.318, 8.102, 5.196], [8.194, 8.984, 1.496], [5.844, 6.32, 6.482], [9.876, 6.954, 1.276], [4.225, 4.131, 6.73], [6.37, 4.062, 4.826], [2.325, 8.72, 0.664], [5.12, 5.828, 3.312], [2.51, 0.183, 8.131], [6.708, 10.789, 2.678], [6.887, 1.628, 8.383], [9.09, 0.479, 7.232], [9.177, 11.327, 2.404], [0.063, 4.055, 5.087], [11.097, 3.123, 10.415], [10.565, 1.865, 3.471], [2.157, 6.029, 0.95], [11.174, 7.552, 7.104], [9.546, 4.998, 3.123]], "Si": [[10.366, 0.94, 2.154], [4.964, 5.805, 10.429], [8.664, 4.092, 7.354], [8.471, 1.393, 8.451], [1.934, 6.112, 2.6], [7.93, 10.594, 1.635], [2.847, 10.065, 7.816], [2.736, 7.348, 0.033], [5.23, 10.244, 2.951], [10.71, 0.361, 7.064], [5.203, 7.054, 7.768], [8.512, 7.635, 0.707], [5.671, 4.293, 3.387], [10.087, 3.454, 0.219], [10.537, 5.759, 2.076], [2.837, 0.984, 9.522], [0.048, 9.044, 7.664], [5.402, 1.029, 8.202], [9.711, 6.842, 7.042], [2.597, 6.018, 8.866]], "Y": [[2.264, 10.747, 1.242], [11.105, 0.572, 10.624], [0.701, 3.011, 7.893], [1.709, 4.041, 10.995]]}}, "run_times": ["melt and quench on the learned potential PET-MAD-S 1.6 (with VASP's single points, to correct its pressure), 6 runs (101 atoms): 5,992 to 9,638 s each on 4 vCPUs (AMD EPYC).", "r²SCAN+rVV10 relaxation in VASP, 6 runs (101 atoms): 306 to 2,700 s each on 16 vCPUs (AMD EPYC).", "r²SCAN response to a field in VASP, 4 runs (101 atoms): 1,033 to 2,033 s each on 16 vCPUs (AMD EPYC, Intel Xeon).", "r²SCAN response to a field in VASP (again, by damped steps, as the Born charges had missed their sum rule), 3 runs (101 atoms): 2,103 to 2,533 s each on 16 vCPUs (AMD EPYC).", "r²SCAN+rVV10 force constants in VASP, 4 runs (101 atoms): 723 to 1,238 s each on 16 vCPUs (AMD EPYC).", "r²SCAN+rVV10 elastic constants in VASP, 6 runs (101 atoms): 1,068 to 3,556 s each on 16 vCPUs (AMD EPYC).", "HSE06 levels in VASP, 4 runs (101 atoms): 182 to 276 s each on 16 vCPUs (AMD EPYC).", "r²SCAN optical spectrum in VASP, 4 runs (101 atoms): 666 to 1,011 s each on 16 vCPUs (AMD EPYC, Intel Xeon)."]}